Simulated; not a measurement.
{"formula": "HfP2O6Cl2", "space_group": "P-3m1", "property": "band gap", "method": {"name": "HSE06, without phonons or spin–orbit coupling, but for the values that name the coupling", "program": "dft"}, "notes": ["The change that spin–orbit coupling makes to the gap is from HSE06 made self-consistent with it."], "structure": {"cell": {"a": 5.483, "c": 6.612}, "sites": [["Hf", "1a", 0, 0, 0], ["P", "2d", "1/3", "2/3", 0.2383], ["O", "6i", 0.1803, 0.8197, 0.173], ["Cl", "2d", "1/3", "2/3", 0.5409]], "relaxed_in": "r²SCAN+rVV10", "starting_structure": "a calculated one from the Open Quantum Materials Database"}, "values": {"band_gap_eV": 6.24, "gap_type": "indirect", "valence_top_at": "M", "conduction_bottom_at": "Γ", "least_direct_gap_eV": 6.41, "least_direct_gap_at": "Γ", "band_gap_with_spin_orbit_eV": 6.22, "least_direct_gap_with_spin_orbit_eV": 6.34}, "ground_state": {"method": "r²SCAN+rVV10", "program": "dft", "energy_above_hull_meV_per_atom": 19, "band_gap_eV": 5.16, "band_gap_with_spin_orbit_eV": 5.12, "magnetic_order": "none"}, "notes_on_the_results": {"on_the_method": {"known_error": "In our tests on 19 crystals other than halides to which it gave over 6 eV, HSE06 missed the measured gap, mostly an edge of absorption, by 0.65 eV on average, and was usually too narrow."}}, "run_times": {"this_property": ["HSE06 single point with band energies, 2 runs (11 atoms): 12 s (18 k-points, bands at 1 k-point) and 19 s (36 k-points, bands at 4 k-points) on 16 vCPUs (Intel Xeon).", "HSE06+SOC single point with band energies (11 atoms, 18 k-points, bands at 1 k-point): 63 s on 16 vCPUs (Intel Xeon).", "Together these used 25 vCPU-minutes."]}}